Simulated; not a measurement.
{"formula": "NaCuHfSeS2", "space_group": "Cmcm", "property": "band gap", "method": {"name": "HSE06, without phonons or spin–orbit coupling, but for the values that name the coupling", "program": "dft", "known_error": "In our tests on nine compounds of Cu with an early transition metal, HSE06 was usually too wide, by 0.3 eV on average, and in two such oxides of Ag it was within 0.25."}, "notes": ["The change that spin–orbit coupling makes to the gap is from HSE06 made self-consistent with it.", "Coordinates of k are in the reciprocal axes of the conventional cell."], "structure": {"cell": {"a": 3.708, "b": 13.262, "c": 9.959}, "sites": [["Na", "4c", 0, 0.2347, 0.25], ["Cu", "4c", 0, 0.5302, 0.25], ["Hf", "4a", 0, 0, 0], ["Se", "4c", 0, 0.9125, 0.25], ["S", "8f", 0, 0.3748, 0.5613]], "relaxed_in": "r²SCAN", "starting_structure": "a calculated one from the Open Quantum Materials Database"}, "values": {"band_gap_eV": 1.24, "gap_type": "direct", "valence_top_at": "zone-boundary point k = (0, 1, 0)", "conduction_bottom_at": "zone-boundary point k = (0, 1, 0)", "least_direct_gap_eV": 1.24, "band_gap_with_spin_orbit_eV": 1.22, "least_direct_gap_with_spin_orbit_eV": 1.22}, "ground_state": {"method": "r²SCAN", "program": "dft", "energy_above_hull_meV_per_atom": 16, "band_gap_eV": 0.7, "band_gap_with_spin_orbit_eV": 0.69, "magnetic_order": "none"}, "run_times": {"this_property": ["HSE06 single point with band energies (12 atoms, 80 k-points, bands at 1 k-point): 39 s on 16 vCPUs (Intel Xeon).", "HSE06 single point (12 atoms, 20 k-points): 11 s on 16 vCPUs (Intel Xeon).", "HSE06+SOC single point (12 atoms, 20 k-points): 60 s on 16 vCPUs (Intel Xeon).", "Together these used 29 vCPU-minutes."]}}